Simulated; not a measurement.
{"material": "LaAu2Si2", "space_group": "I4/mmm (139)", "method": "Plane-wave PAW DFT in our DFT code, on a perfect, fully ordered crystal, which may really be disordered, or stable only at another pressure or temperature. The main method, r²SCAN, relaxed it at 0 K within its space group, and searched its primitive cell for a lower electronic or magnetic state. Its Fermi surface is in r²SCAN, PBEsol, LAK (the meta-GGA of Lebeda, Aschebrock and Kümmel), HSE06 and r²SCAN with spin–orbit coupling, all from that structure and any moments, with no further search. Spin–orbit coupling is left out unless it's named. The interpolated bands were cut into sheets at a row of energies, for a thermal mean at 295 K, and Chambers's formula was summed over the electrons' semiclassical orbits on them, without magnetic breakdown. Except in any section on phonons, the scattering isn't calculated. Every state is assumed to have either the same mean free path λ or the same relaxation time, whose size then cancels from the weak-field Hall coefficient.", "definitions": "The Hall tensor R is that of E = (R B) × J, and is negative for electrons. Its mean is a third of its trace. The Hall density is 1/|eR|, from that mean, and counts the carriers only for a single round pocket. ρλ is the resistivity times an equal path, and its mean is that of the mean conductivity. The Hall mobility is the size of the mean R over the mean resistivity, so in an anisotropic metal it mixes directions. It's left out where the anisotropy is extreme, or puts it above the mobility for every choice of axes. The ballistic conductance is per area of the named plane. x lies along a, y in the plane of a and b, and z at right angles to both.", "tests": "Our tests, as shares of a Hall tensor's largest component (or of 0.5e-10 m³/C, if that is more), for assumed scattering: in the main method, finer meshes and sheets moved about 4,000 metals' tensors at 0 K by a median 0.3%, about one in 100 by over 10%, and the worst by 56%. Our own sum over the triangles stands in for the orbits where the usual sheets failed, where ρλ differs over tenfold between directions, or where the tensors at 0 and 295 K lie very far apart. In PBEsol, VASP with BoltzTraP2 repeated 131 cells of up to 8 atoms within a median 2.5% for equal paths and 5% for equal times, though a tenth were over about 20% off, and the worst 73%. The finer settings moved the mean transverse magnetoresistance at 100 T nm by a median 0.3% of itself and up to 20%, where it's over 0.001%. HSE06's k-mesh is twice as coarse as the others', and neither it nor the phonons' meshes were tested.", "lab_check": "Our Hall coefficients missed their lab check, which was fixed beforehand for equal paths. In 15 nonmagnetic compounds at room temperature, two of them silicides and none an aluminide, the main method's differed from the measured ones by a median 59%, with one sign wrong, and 5 of 14 elements' signs were wrong too. For equal times the compounds' differed by 57%, with no sign wrong. With the phonons' own scattering they differed by 39%, with no sign wrong, in the 14 that gave a value. Most of the measurements are of films or were read off figures, and three doubtful ones were left out. Other studies of three of our worst misses, which we looked for only afterwards, differ from those used by up to tenfold and lie nearer to ours, so these figures may overstate our errors up to twofold.", "series": ["Crystals in I4/mmm with 2 Au, 2 Si and 1 X in the primitive cell: Hall coefficients", "Crystals in I4/mmm with 1 La, 2 Si and 2 X in the primitive cell: Hall coefficients"], "with_the_phonons'_scattering": "Its phonons weren't calculated, so its stability is unchecked too.", "Hall_coefficient_at_295_K_for_assumed_scattering_1e-10_m3_C": {"r²SCAN": {"equal_mean_free_paths": {"field along a": 4.16, "field along c": 1.9, "mean": 3.41}, "equal_relaxation_times": {"field along a": 2.83, "field along c": 0.5, "mean": 2.05}}, "PBEsol": {"equal_mean_free_paths": {"field along a": 3.91, "field along c": 2.06, "mean": 3.29}, "equal_relaxation_times": {"field along a": 2.84, "field along c": 0.839, "mean": 2.17}}, "LAK": {"equal_mean_free_paths": {"field along a": 4.29, "field along c": 1.88, "mean": 3.49}, "equal_relaxation_times": {"field along a": 2.84, "field along c": 0.405, "mean": 2.03}}, "HSE06": {"equal_mean_free_paths": {"field along a": 4.17, "field along c": 2.08, "mean": 3.47}, "equal_relaxation_times": {"field along a": 2.91, "field along c": 0.795, "mean": 2.21}}, "r²SCAN with spin–orbit coupling": {"equal_mean_free_paths": {"field along a": 4.28, "field along c": 2.07, "mean": 3.55}, "equal_relaxation_times": {"field along a": 2.92, "field along c": 0.654, "mean": 2.17}}}, "its_mean_for_equal_paths": {"sign": "All 5 methods with a value have it positive, though they share that assumption.", "range_across_methods_1e-10_m3_C": 0.26, "as_percent_of_their_mean_size": 7.6}, "from_that_mean": {"r²SCAN": {"sign": "as of holes", "Hall_density_1e22_per_cm3": 1.83, "Hall_density_per_atom": 0.359, "Hall_mobility_for_each_nm_of_path_cm2_V_s": 1.98}, "PBEsol": {"sign": "as of holes", "Hall_density_1e22_per_cm3": 1.89, "Hall_density_per_atom": 0.371, "Hall_mobility_for_each_nm_of_path_cm2_V_s": 1.93}, "LAK": {"sign": "as of holes", "Hall_density_1e22_per_cm3": 1.79, "Hall_density_per_atom": 0.351, "Hall_mobility_for_each_nm_of_path_cm2_V_s": 2.01}, "HSE06": {"sign": "as of holes", "Hall_density_1e22_per_cm3": 1.8, "Hall_density_per_atom": 0.352, "Hall_mobility_for_each_nm_of_path_cm2_V_s": 1.99}, "r²SCAN with spin–orbit coupling": {"sign": "as of holes", "Hall_density_1e22_per_cm3": 1.76, "Hall_density_per_atom": 0.345, "Hall_mobility_for_each_nm_of_path_cm2_V_s": 2.03}}, "by_band_in_r²SCAN_for_equal_paths": {"about": "The bands near the Fermi level, upwards in energy, but for those with next to no part. Two that a screw axis sticks together on a face of the zone count as one.", "bands": [{"percent_of_the_conductivity": 40.7, "part_of_the_mean_Hall_coefficient_1e-10_m3_C": 3.04}, {"percent_of_the_conductivity": 59.3, "part_of_the_mean_Hall_coefficient_1e-10_m3_C": 0.369}]}, "magnetoresistance": {"about": "The rise of the resistivity in a field, in % and to no finer than 0.001, for equal paths. It depends only on the field times the path. A mean is over fields and currents along x, y and z. These values have no lab check.", "transverse_mean": {"r²SCAN": {"100 T nm": 0.55, "1000 T nm": 23.0}, "PBEsol": {"100 T nm": 0.56, "1000 T nm": 24.0}, "LAK": {"100 T nm": 0.55, "1000 T nm": 23.0}, "HSE06": {"100 T nm": 0.52, "1000 T nm": 23.0}, "r²SCAN with spin–orbit coupling": {"100 T nm": 0.55, "1000 T nm": 23.0}}, "longitudinal_mean": {"r²SCAN": {"100 T nm": 0.46, "1000 T nm": 21.0}, "PBEsol": {"100 T nm": 0.47, "1000 T nm": 21.0}, "LAK": {"100 T nm": 0.46, "1000 T nm": 21.0}, "HSE06": {"100 T nm": 0.44, "1000 T nm": 21.0}, "r²SCAN with spin–orbit coupling": {"100 T nm": 0.47, "1000 T nm": 21.0}}, "in_r²SCAN_at_100_T_nm": {"field along x": {"current along x": 0.43, "current along y": 0.5, "current along z": 0.75}, "field along y": {"current along x": 0.5, "current along y": 0.43, "current along z": 0.75}, "field along z": {"current along x": 0.41, "current along y": 0.41, "current along z": 0.5}}}, "Fermi_surface": {"r²SCAN": {"rho_lambda_1e-16_ohm_m2": {"along a": 18.0, "along c": 15.8, "mean": 17.2}, "mean_speed_1e5_m_s": 8.48, "ballistic_conductance_1e15_S_m2": {"(001)": 0.433, "(100)": 0.425, "(110)": 0.416, "(101)": 0.43, "(111)": 0.423}}, "PBEsol": {"rho_lambda_1e-16_ohm_m2": {"along a": 17.8, "along c": 15.6, "mean": 17.0}, "mean_speed_1e5_m_s": 8.04, "ballistic_conductance_1e15_S_m2": {"(001)": 0.441, "(100)": 0.429, "(110)": 0.423, "(101)": 0.434, "(111)": 0.428}}, "LAK": {"rho_lambda_1e-16_ohm_m2": {"along a": 18.1, "along c": 16.1, "mean": 17.4}, "mean_speed_1e5_m_s": 8.63, "ballistic_conductance_1e15_S_m2": {"(001)": 0.426, "(100)": 0.423, "(110)": 0.414, "(101)": 0.428, "(111)": 0.42}}, "HSE06": {"rho_lambda_1e-16_ohm_m2": {"along a": 18.1, "along c": 16.2, "mean": 17.4}, "mean_speed_1e5_m_s": 9.75, "ballistic_conductance_1e15_S_m2": {"(001)": 0.425, "(100)": 0.424, "(110)": 0.413, "(101)": 0.428, "(111)": 0.419}}, "r²SCAN with spin–orbit coupling": {"rho_lambda_1e-16_ohm_m2": {"along a": 18.3, "along c": 16.0, "mean": 17.4}, "mean_speed_1e5_m_s": 8.15, "ballistic_conductance_1e15_S_m2": {"(001)": 0.427, "(100)": 0.419, "(110)": 0.41, "(101)": 0.425, "(111)": 0.417}}}, "at_0_K": {"Hall_coefficient_1e-10_m3_C": {"r²SCAN": {"equal_mean_free_paths": {"field along a": 4.13, "field along c": 1.89, "mean": 3.38}, "equal_relaxation_times": {"field along a": 2.83, "field along c": 0.517, "mean": 2.06}}}, "largest_change_of_a_component_with_finer_meshes_and_sheets_in_r²SCAN": {"equal_mean_free_paths": {"1e-10_m3_C": 0.006, "percent_of_the_largest_component": 0.1}, "equal_relaxation_times": {"1e-10_m3_C": 0.004, "percent_of_the_largest_component": 0.2}}}, "copper_calculated_likewise": {"Hall_coefficient_at_295_K_1e-10_m3_C": {"with_the_phonons'_scattering": {"r²SCAN": -0.399, "PBEsol": -0.389, "RPBE": -0.477}, "equal_mean_free_paths": {"r²SCAN": -0.357, "PBEsol": -0.358, "LAK": -0.35, "HSE06": -0.375}, "equal_relaxation_times": {"r²SCAN": -0.452, "PBEsol": -0.453, "LAK": -0.444, "HSE06": -0.472}}, "transverse_magnetoresistance_at_100_T_nm_percent": {"r²SCAN": 0.027, "PBEsol": 0.027, "LAK": 0.027, "HSE06": 0.028}}, "structure_in_r²SCAN": {"conventional_cell": {"lengths_A": [4.3784, 4.3784, 10.2229], "angles_deg": [90.0, 90.0, 90.0]}, "primitive_vectors_A": [[-2.1892, 2.1892, 5.1115], [2.1892, -2.1892, 5.1115], [2.1892, 2.1892, -5.1115]], "fractional_sites": [["La", 0.0, 0.0, 0.0], ["Au", 0.75, 0.25, 0.5], ["Au", 0.25, 0.75, 0.5], ["Si", 0.3843, 0.3843, 0.0], ["Si", 0.6157, 0.6157, 0.0]]}, "run_times": ["r²SCAN relaxation of the crystal, with a search for lower electronic states, in our DFT code (5 atoms): 751 s on 32 vCPUs (Intel Xeon).", "r²SCAN Fermi sheets at 295 K, with their orbits in a magnetic field, in our DFT code (5 atoms): 108 s on 16 vCPUs (Intel Xeon).", "r²SCAN Fermi sheets at 0 K, with their orbits in a magnetic field, in our DFT code, 2 runs (5 atoms): 16 to 49 s each on 16 vCPUs (AMD EPYC).", "PBEsol Fermi sheets at 295 K, with their orbits in a magnetic field, in our DFT code (5 atoms): 66 s on 16 vCPUs (Intel Xeon).", "LAK Fermi sheets at 295 K, with their orbits in a magnetic field, in our DFT code (5 atoms): 60 s on 16 vCPUs (Intel Xeon).", "HSE06 Fermi sheets at 295 K, with their orbits in a magnetic field, in our DFT code (5 atoms): 60 s on 16 vCPUs (AMD EPYC).", "r²SCAN with spin–orbit coupling Fermi sheets at 295 K, with their orbits in a magnetic field, in our DFT code (5 atoms): 128 s on 16 vCPUs (Intel Xeon)."]}